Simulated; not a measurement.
{"formula": "MgCrO(PO4)", "space_group": "C2/c", "property": "phonon spectrum", "method": {"name": "harmonic phonons by finite displacements in r²SCAN+U", "program": "Our DFT code for the forces and phonopy 4.13 for the interpolation, with our own scripts for the force constants and sums", "known_error": "In our tests of r²SCAN, 11 of 136 crystals with a measured structure had an imaginary mode, and in 7 crystals whose lowest mode was at 20i to 73i cm⁻¹, VASP's lay within 9 cm⁻¹ of it."}, "notes": ["The force constants are from frozen waves at 6 distinct wavevectors, on a superlattice that is at least 10 Å across.", "The LO–TO splitting is from Born charges and ε∞ found by perturbation theory in our DFT code with PBEsol+U, on the crystal as relaxed in PBEsol+U, with a U of 2.8 eV on Cr, so the longitudinal modes and the highest frequency are less sure than the rest.", "The optical frequencies at Γ are without the shift of the longitudinal modes.", "The zone's boundary is listed only where a wave doubles the cell.", "The dispersion's lines are in the reciprocal axes of the conventional cell, and run from Γ up to the wave that doubles the primitive cell. A point with * is interpolated, which is least sure for the lowest branches, and can make a real mode imaginary. At ζ = 0 the longitudinal modes have their shift for that direction.", "A negative frequency is an imaginary one.", "Wavevectors q are in the reciprocal axes of the conventional cell. After ≡ comes the shortest equivalent one.", "The remaining notes are on the crystal's structure and ground state.", "In our tests on oxides, the gap in r²SCAN with a U missed measured ones by 0.5 eV on average, and was about as often too wide as too narrow.", "r²SCAN+U can choose the wrong magnetic order, or give one to a crystal that really has none."], "caution": "Some of these results are doubtful; see the notes after them.", "values": {"has_imaginary_modes": true, "most_imaginary_frequency_cm-1": -89, "most_imaginary_at": "Γ", "highest_frequency_cm-1": 1136, "optical_frequencies_at_gamma_cm-1": [-89, 69, 99, 126, 133, 143, 159, 223, 231, 259, 260, 264, 287, 291, 312, 316, 318, 334, 356, 357, 382, 386, 404, 411, 479, 486, 531, 560, 560, 581, 590, 663, 667, 677, 690, 703, 788, 975, 978, 984, 989, 1020, 1039, 1043, 1075], "highest_longitudinal_frequency_at_gamma_cm-1": 1136, "frequencies_at_zone_boundary_cm-1": {"q = (0, 0, 1/2)": [-18, -18, 108, 108, 122, 122, 149, 149, 166, 166, 193, 193, 250, 250, 268, 268, 294, 294, 334, 334, 361, 361, 369, 369, 397, 397, 450, 450, 512, 512, 550, 550, 584, 584, 670, 670, 678, 678, 799, 799, 980, 980, 991, 991, 1040, 1040, 1090, 1090], "q = (1, 0, 0) ≡ (0, 1, 0)": [39, 94, 118, 134, 146, 146, 152, 184, 190, 199, 200, 215, 220, 223, 246, 261, 277, 304, 309, 324, 336, 344, 348, 391, 394, 400, 414, 464, 493, 524, 565, 575, 582, 594, 663, 670, 694, 704, 704, 788, 975, 980, 984, 990, 1022, 1065, 1070, 1121], "q = (1/2, 1/2, 1/2)": [52, 73, 112, 119, 130, 149, 164, 166, 184, 195, 207, 208, 223, 246, 250, 256, 287, 296, 320, 321, 327, 337, 374, 396, 400, 402, 451, 452, 509, 521, 532, 563, 585, 588, 670, 674, 677, 686, 780, 804, 977, 978, 983, 997, 1026, 1044, 1052, 1132], "q = (1/2, 1/2, 0)": [68, 74, 90, 97, 109, 137, 161, 172, 176, 196, 199, 209, 227, 238, 247, 264, 270, 285, 292, 312, 346, 367, 384, 395, 395, 398, 406, 504, 521, 522, 544, 558, 569, 604, 659, 677, 696, 700, 704, 793, 969, 977, 984, 1022, 1023, 1040, 1051, 1135], "q = (1, 0, 1/2)": [105, 105, 137, 137, 150, 150, 166, 166, 191, 191, 209, 209, 245, 245, 261, 261, 293, 293, 294, 294, 333, 333, 372, 372, 405, 405, 437, 437, 532, 532, 548, 548, 582, 582, 671, 671, 685, 685, 779, 779, 978, 978, 985, 985, 1047, 1047, 1093, 1093]}, "dispersion_cm-1": {"(ζ, 0, 0)": {"ζ = 0": [-89, 0, 0, 0, 79, 99, 133, 143, 145, 159, 223, 241, 259, 261, 264, 287, 291, 312, 318, 318, 356, 357, 366, 382, 386, 404, 455, 479, 486, 541, 559, 560, 584, 590, 663, 667, 677, 690, 703, 788, 978, 984, 989, 1019, 1039, 1043, 1075, 1087], "ζ = 1/2*": [76, 78, 82, 98, 107, 126, 131, 149, 170, 197, 201, 217, 232, 240, 253, 257, 283, 296, 324, 331, 354, 364, 375, 383, 391, 406, 411, 468, 488, 544, 549, 564, 578, 601, 670, 672, 679, 701, 703, 794, 966, 975, 986, 1017, 1029, 1045, 1084, 1102], "ζ = 1": [39, 94, 118, 134, 146, 146, 152, 184, 190, 199, 200, 215, 220, 223, 246, 261, 277, 304, 309, 324, 336, 344, 348, 391, 394, 400, 414, 464, 493, 524, 565, 575, 582, 594, 663, 670, 694, 704, 704, 788, 975, 980, 984, 990, 1022, 1065, 1070, 1121]}, "(0, ζ, 0)": {"ζ = 0": [-89, 0, 0, 0, 69, 99, 126, 133, 143, 159, 223, 231, 259, 260, 264, 291, 294, 312, 316, 321, 334, 356, 382, 386, 390, 404, 411, 479, 495, 531, 559, 561, 581, 590, 663, 669, 690, 703, 739, 788, 975, 981, 984, 989, 1020, 1043, 1075, 1136], "ζ = 1/2*": [-41, 69, 72, 98, 123, 146, 156, 164, 172, 194, 198, 212, 224, 245, 252, 260, 282, 287, 310, 326, 335, 353, 366, 371, 386, 413, 418, 502, 520, 527, 541, 558, 571, 603, 664, 671, 683, 704, 728, 787, 976, 981, 982, 988, 1024, 1052, 1069, 1133], "ζ = 1": [39, 94, 118, 134, 146, 146, 152, 184, 190, 199, 200, 215, 220, 223, 246, 261, 277, 304, 309, 324, 336, 344, 348, 391, 394, 400, 414, 464, 493, 524, 565, 575, 582, 594, 663, 670, 694, 704, 704, 788, 975, 980, 984, 990, 1022, 1065, 1070, 1121]}, "(0, 0, ζ)": {"ζ = 0": [-89, 0, 0, 0, 99, 122, 133, 143, 145, 159, 223, 232, 259, 261, 264, 287, 303, 312, 317, 318, 354, 356, 357, 382, 386, 404, 414, 479, 486, 534, 559, 560, 581, 590, 663, 667, 677, 690, 788, 798, 978, 984, 988, 989, 1039, 1043, 1075, 1092], "ζ = 1/4*": [-77, 61, 66, 90, 104, 109, 140, 146, 155, 165, 213, 216, 248, 251, 266, 286, 295, 302, 317, 335, 357, 359, 362, 377, 388, 407, 424, 476, 489, 540, 542, 556, 581, 589, 664, 670, 676, 686, 793, 799, 978, 980, 989, 992, 1040, 1041, 1081, 1093], "ζ = 1/2": [-18, -18, 108, 108, 122, 122, 149, 149, 166, 166, 193, 193, 250, 250, 268, 268, 294, 294, 334, 334, 361, 361, 369, 369, 397, 397, 450, 450, 512, 512, 550, 550, 584, 584, 670, 670, 678, 678, 799, 799, 980, 980, 991, 991, 1040, 1040, 1090, 1090]}}, "density_of_states": {"bin_width_cm-1": 100, "percent_of_modes": [5, 16, 16, 14, 7, 12, 8, 4, 1, 7, 7, 2], "percent_imaginary": 0.5}, "mean_frequency_cm-1": null, "zero_point_energy_meV_per_atom": null, "vibrational_entropy_J_per_K_mol_atoms": null, "isochoric_heat_capacity_J_per_K_mol_atoms": null}, "structure": {"cell": {"a": 7.168, "b": 8.06, "c": 6.961, "beta": 117.42}, "sites": [["Mg", "4e", 0, 0.3148, 0.25], ["Cr", "4a", 0, 0, 0], ["P", "4e", 0, 0.6454, 0.25], ["O", "4e", 0, 0.0828, 0.25], ["O", "8f", 0.0284, 0.248, 0.5817], ["O", "8f", 0.183, 0.4799, 0.8602]], "relaxed_in": "r²SCAN+U (U = 1 eV on Cr)", "starting_structure": "a calculated one from the Alexandria database"}, "ground_state": {"method": "r²SCAN+U", "program": "our DFT code", "energy_above_hull_meV_per_atom": 104, "magnetic_order": "antiferromagnetic"}, "notes_on_the_results": {"notes": ["There are imaginary modes at 2 of the 6 wavevectors that were calculated. The lowest calculated mode is 89i cm⁻¹ at Γ. It has 58% of its kinetic energy on O and 34% on Mg. So the crystal would distort at 0 K, unless zero-point motion prevents it. Heat can make such a structure stable, which harmonic phonons can't show.", "The sums over the modes don't count as values, since they need every mode to be real. With every imaginary mode, which is 0.5% of all, taken as a real one of the same size, the sums over the zone give a mean frequency of 475 cm⁻¹, a zero-point energy of 88.4 meV per atom, and at 298 K an entropy of 16.1 and a heat capacity of 16.5 J/(K·mol of atoms). The lowest gap in the spectrum runs from 604 to 659 cm⁻¹.", "The forces are those of its calculated antiferromagnetic order at 0 K."]}, "run_times": {"this_property": ["Our DFT code, r²SCAN+U single point, 121 runs (spin-polarised): from 19 s (32 atoms, 96 k-points) to 3.4 min (64 atoms, 48 k-points) on 16 vCPUs, summing to 2.5 h.", "Our DFT code, PBEsol+U single point (32 atoms, 36 k-points, spin-polarised): 39 s on 4 vCPUs (Intel Xeon).", "Our DFT code, PBEsol+U single point (32 atoms, 120 k-points, spin-polarised): 13 s on 16 vCPUs (AMD EPYC).", "Our DFT code, PBEsol+U relaxation (32 atoms, 36 k-points, spin-polarised, 6 steps): 19 s on 16 vCPUs (Intel Xeon).", "Our DFT code, PBEsol+U single point with band energies, 3 runs (32 atoms, 120 k-points, spin-polarised): from 13 s (bands at 22 k-points) to 25 s (bands at 75 k-points) on 16 vCPUs, summing to 58 s.", "Our DFT code, PBEsol+U DFPT permittivity and Born charges with their ground state (32 atoms, 48 k-points, further k-points of its own for the field's response, spin-polarised): 82 s on 16 vCPUs (Intel Xeon).", "phonopy, phonon spectrum and thermal properties from given force constants (16 atoms): 6 s on 4 vCPUs (AMD EPYC).", "phonopy, phonon density of states from given force constants (16 atoms): 3 s on 4 vCPUs (AMD EPYC).", "phonopy, phonon dispersion from given force constants (16 atoms): 1 s on 4 vCPUs (AMD EPYC).", "Together these used 41 vCPU-hours."]}}